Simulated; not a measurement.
{"formula": "Cs2CaGeI6", "space_group": "P4/mmm", "property": "effective masses", "method": {"name": "r²SCAN+rVV10 without spin–orbit coupling or phonons, as the bare bands' conductivity masses, averaged over each edge's carriers at 300 K", "program": "The DFT code and BoltzTraP2 26.3.1", "known_error": "In our tests against HSE06 with spin–orbit coupling, r²SCAN's mean masses were 8% off for the electrons of 12 semiconductors and 13% off for the holes of nine, which were mostly too light."}, "notes": ["A carrier's mass is the harmonic mean over directions.", "The distance to the next band is the least at one k-point, among the states within 0.1 eV of the edge.", "Spin–orbit coupling on its heavy atoms can change the masses markedly.", "The remaining notes are on the crystal's structure and ground state.", "The gap of a halide in r²SCAN+rVV10 is typically 25 to 35% too narrow, by our tests.", "With spin–orbit coupling a gap in r²SCAN+rVV10 is usually too narrow, so it needn't be nearer the real one than the gap without."], "values": {"electron_mass_mₑ": 0.21, "electron_masses_by_direction_mₑ": {"in the ab plane": 0.14, "along c": 5.8}, "electron_density_of_states_mass_mₑ": 1.0, "effective_density_of_conduction_states_at_300_K_per_cm3": 2.6e+19, "conduction_bottom_at": "M", "distance_to_the_next_conduction_band_eV": 0.0, "hole_mass_mₑ": 0.18, "hole_masses_by_direction_mₑ": {"in the ab plane": 0.12, "along c": 7.9}, "hole_density_of_states_mass_mₑ": 0.37, "effective_density_of_valence_states_at_300_K_per_cm3": 5.6e+18, "valence_top_at": "A", "distance_to_the_next_valence_band_eV": 0.65}, "structure": {"cell": {"a": 5.992, "c": 12.051}, "sites": [["Cs", "2g", 0, 0, 0.2557], ["Ca", "1c", 0.5, 0.5, 0], ["Ge", "1d", 0.5, 0.5, 0.5], ["I", "2e", 0, 0.5, 0.5], ["I", "2f", 0, 0.5, 0], ["I", "2h", 0.5, 0.5, 0.2562]], "relaxed_in": "r²SCAN+rVV10", "starting_structure": "a calculated one from the Alexandria database"}, "ground_state": {"method": "r²SCAN+rVV10", "program": "dft", "energy_above_hull_meV_per_atom": 32, "magnetic_order": "none"}, "notes_on_the_results": {"notes": ["Two bands meet at the conduction bottom, to within 5 meV."]}, "run_times": {"this_property": ["r²SCAN+rVV10 single point with band energies, 2 runs (10 atoms, 32 k-points): 13 s (bands at 1 k-point) and 26 s (bands at 24 k-points) on 4 vCPUs (Intel Xeon).", "r²SCAN+rVV10 single point with band energies, 5 runs (10 atoms, 32 k-points): from 17 s (bands at 64 k-points) to 36 s (bands at 320 k-points) on 16 vCPUs (Intel Xeon), summing to 2.4 min.", "BoltzTraP2, band interpolation and Boltzmann transport (10 atoms, 3 bands, 525 irreducible k-points): 5 s on 4 vCPUs (Intel Xeon).", "Together these used 41 vCPU-minutes."]}}